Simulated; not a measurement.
{"formula": "RaAm2Si2S8", "space_group": "Cc", "property": "magnetic ground state among collinear orders", "method": {"name": "r²SCAN+rVV10", "program": "dft", "known_error": "On compounds of Ce, Yb and the actinides in our tests, it told rightly whether a magnet has a net moment or is an antiferromagnet in 29 of 41, and gave moments to 30 of 43 that have no magnetic order."}, "notes": ["The moments are spins alone, and a site's is that within a sphere whose radius is about 0.4 of its atom's shortest bond.", "A label such as Am1 counts that element's sites, in the structure's order.", "The values with spin–orbit coupling rest on a further run, with no atom moved and the spins started along c. All the others leave it out.", "Nearly all the compounds of Am and Ra from which the hull is built are copies of like elements' compounds, so a missing competing phase is likelier than usual.", "A partly filled 5f shell has several states in r²SCAN, and a calculation can end in one that is up to 0.1 eV per atom above the lowest, with another gap and another ranking of the magnetic orders. In our tests against measurement, r²SCAN bound trivalent americium too weakly, by about 0.8 eV for each Am atom, and tetravalent by 0.4. So it can make americium divalent where it really isn't.", "The moments on americium are the spins alone, without the orbital moment. In trivalent americium, the usual kind, the orbital moment cancels the spin, so americium may really have no moment.", "r²SCAN puts the filled 5f levels of americium too high and the empty ones too low, so the real gap may be much wider than r²SCAN's."], "caution": "Some of these results are doubtful; see the notes after them.", "values": {"magnetic_order": "ferromagnetic", "kind_of_order_is_decided_in_this_method": true, "net_moment_μB_per_formula_unit": 12.0, "magnetisation_T": 0.44, "site_moments_μB": {"Am1": 5.88, "Am2": 5.86, "S2": -0.05, "S3": -0.04, "S4": -0.05, "S5": -0.04, "S6": -0.03, "S8": -0.04}, "with_spin_orbit": {"sizes_of_spin_moments_μB": {"Am": 5.66}, "net_spin_moment_μB_per_formula_unit": 11.68}, "without_it_on_the_same_k_points": {"sizes_of_spin_moments_μB": {"Am": 5.87}, "net_spin_moment_μB_per_formula_unit": 12.0}, "list_of_orders": [{"order": "parallel spins", "energy_meV_per_magnetic_atom": 0}, {"order": "spins opposed in none of the Am1–Am2 pairs at 4.80 Å, none of the Am2–Am2 pairs at 5.12 Å, half of the Am1–Am2 pairs at 5.33 Å, all of the Am1–Am1 pairs at 5.39 Å, half of the Am1–Am2 pairs at 5.52 Å and none at 5.56 Å", "energy_meV_per_magnetic_atom": 4.8}, {"order": "spins opposed in none of the Am1–Am2 pairs at 4.80 Å, none of the Am2–Am2 pairs at 5.12 Å, all of the Am1–Am2 pairs at 5.33 Å, none of the Am1–Am1 pairs at 5.39 Å, all of the Am1–Am2 pairs at 5.52 Å and none at 5.56 Å", "energy_meV_per_magnetic_atom": 5.5}, {"order": "spins opposed in all of the Am1–Am2 pairs at 4.80 Å, all of the Am2–Am2 pairs at 5.12 Å, none of the Am1–Am2 pairs at 5.33 Å, all of the Am1–Am1 pairs at 5.39 Å, all of the Am1–Am2 pairs at 5.52 Å and none at 5.56 Å", "energy_meV_per_magnetic_atom": 9.6}]}, "structure": {"cell": {"a": 15.337, "b": 9.361, "c": 10.088, "beta": 117.72}, "sites": [["Ra", "4a", 0, 0.0693, 0], ["Am", "4a", 0.1669, 0.399, 0.524], ["Am", "4a", 0.3214, 0.048, 0.0256], ["Si", "4a", 0.2353, 0.2635, 0.2479], ["Si", "4a", 0.4052, 0.224, 0.7878], ["S", "4a", 0.174, 0.2681, 1.0103], ["S", "4a", 0.1615, 0.1409, 0.3472], ["S", "4a", 0.2336, 0.4762, 0.3171], ["S", "4a", 0.2574, 0.1485, 0.7136], ["S", "4a", 0.373, 0.1618, 0.3272], ["S", "4a", 0.3811, 0.4236, 0.6803], ["S", "4a", 0.4824, 0.2222, 0.027], ["S", "4a", 0.4903, 0.0941, 0.7212]], "relaxed_in": "r²SCAN+rVV10", "starting_structure": "a guess, made by putting other elements into another crystal's structure, with its cell estimated from like compounds, by learned potentials and a fit to DFT's volumes"}, "ground_state": {"method": "r²SCAN+rVV10", "program": "dft", "energy_above_hull_meV_per_atom": 18}, "notes_on_the_results": {"notes": ["By their coarse meshes of k-points, the list's energies can be several meV off.", "The pairs that S bridges at over 140° are Am–S–Am at 5.39 Å (142°) and 5.52 Å (147°).", "This is the lowest state found from 12 collinear starts. The list's distances and energies, per Am, are from rougher runs with fewer k-points, on the structure relaxed from parallel spins. With the full k-points, and relaxed only where that promised a gain, the best other state lies 4.8 meV per Am higher. The list leaves out further states, from +5.8 up."]}}